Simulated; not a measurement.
{"formula": "BaV2O2F8", "space_group": "P-1", "property": "band gap under pressure", "method": {"name": "r²SCAN+rVV10, from cells of slightly less and more volume with the shape and atoms relaxed, at 0 K", "program": "dft", "known_error": "In our tests of r²SCAN on nine mostly stiff crystals without moments, the gap's dE/d ln V was on average 1.0 eV from the measured one and its dE/dP 7 meV per GPa, though a soft crystal's error per GPa can be many times that."}, "notes": ["The remaining notes are on the crystal's structure and ground state.", "In our tests on thirteen oxides of pentavalent V, the gap in r²SCAN was from 13% narrower than the measured one to 30% wider, and more often wider."], "caution": "Some of these results are doubtful; see the notes after them.", "structure": {"cell": {"a": 4.838, "b": 5.926, "c": 6.603, "alpha": 107.63, "beta": 107.34, "gamma": 93.85}, "sites": [["Ba", "1a", 0, 0, 0], ["V", "2i", 0.3256, 0.3494, 0.7151], ["O", "2i", 0.3539, 0.2678, 0.4745], ["F", "2i", -0.0325, 0.2023, 0.6722], ["F", "2i", 0.1896, 0.626, 0.7365], ["F", "2i", 0.3119, 0.4667, 0.0977], ["F", "2i", 0.5414, 0.8891, 0.1761]], "relaxed_in": "r²SCAN+rVV10", "starting_structure": "a guess, made by putting other elements into another crystal's structure, and relaxing or resizing it with learned potentials"}, "values": {"gap_slope_with_pressure_meV_per_GPa": -26.5, "gap_slope_with_log_volume_eV": 0.96, "least_direct_gap_slope_with_log_volume_eV": 0.83, "hydrostatic_bulk_modulus_GPa": 36.1}, "ground_state": {"method": "r²SCAN+rVV10", "program": "dft", "energy_above_hull_meV_per_atom": 0, "band_gap_eV": 3.62, "magnetic_order": "none"}, "notes_on_the_results": {"notes": ["With 2% less and more volume (steps of 0.02 in ln V), and the shape and atoms relaxed, the pressure changes by +0.79 and −0.66 GPa, which is a bulk modulus of 36.1 GPa. Each 1% of volume changes a by 0.45%, b by 0.12% and c by 0.40%, and the angles too.", "The r²SCAN+rVV10 gap changes by −20 meV when squeezed and by +19 meV when stretched, so dE/d ln V is 0.96 eV and dE/dP is −26.5 meV per GPa.", "The least direct gap changes by −17 meV when squeezed and by +17 meV when stretched, so its dE/d ln V is 0.83 eV and its dE/dP is −23.1 meV per GPa.", "A slope of under 1 eV in the volume is within the method's error, so even its sign is unsure.", "The remaining notes are on the crystal's structure and ground state.", "The crystal's strongest bonds, judged by their lengths, formed layers before its relaxation, and now form a three-dimensional network."]}, "run_times": {"this_property": ["r²SCAN+rVV10 relaxation in a fixed cell, 11 runs (13 atoms, 270 k-points): from 15 s (2 steps) to 37 s (6 steps) on 16 vCPUs (AMD EPYC), summing to 4.6 min.", "r²SCAN+rVV10 single point with band energies, 3 runs (13 atoms, bands at 95 k-points): from 8 s (48 k-points) to 9 s (60 k-points) on 16 vCPUs (AMD EPYC), summing to 25 s.", "Together these used 80 vCPU-minutes."]}}